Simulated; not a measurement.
{"formula": "SrMnRuP2", "space_group": "I-4m2", "property": "orbital make-up of the electronic states", "method": {"name": "r²SCAN, with Löwdin's projections of the states", "program": "our DFT code", "known_error": "In our tests on 61 crystals, our DFT code and VASP agreed within 0.05 eV on a centre and 1 point on a share nine times in ten, but another choice of orbitals often changes a share by 10 to 60% of itself, and typically moves a centre by 0.1 eV, or by 0.3 for an early metal's d and 0.7 for a metal's p."}, "notes": ["Our DFT code projects the states on free atoms' orbitals, made orthogonal by Löwdin's method, and our own script averages over energy, so counts and shares are approximate.", "A shell's centre is the mean energy of the middle 80% of its filled states, over all its element's atoms, and its marks are the means around their 10% and 90% points. Its count includes its share of the bonds, so a formally empty shell has one too.", "Energies are from the Fermi level, and states are counted down to −12 eV, or −17 for P 3p. A shell may have gaps between its marks, so its centre is a mean and needn't be a level. Weight in a distant band can pull a mark far out, and the centre too.", "Densities of states are of both spins, and are converged to about 5%, except beside narrow peaks and in dips. Those at the Fermi level are averaged over about 0.1 eV, so beside a steep edge they take in its tail.", "The rest of the states lies in shells that aren't named, such as most elements' outer s, or in no orbital, as between the atoms. Most metals' empty p shells aren't projected on, so their neighbours' counts and shares take in part of that weight.", "The empty d shell of Sr is projected on for the shares, and not for the counts.", "The d shell of Sr is wide enough to take in part of the neighbours' states, so its weight at the Fermi level can be too high.", "The remaining notes are on the crystal's structure and ground state.", "r²SCAN can give a metal moments that are too large, or that the real one lacks, and can choose the wrong order."], "caution": "The crystal's structure or ground state is in some doubt; see the notes after the results.", "structure": {"cell": {"a": 3.921, "c": 11.912}, "sites": [["Sr", "2a", 0, 0, 0], ["Mn", "2c", 0, 0.5, 0.25], ["Ru", "2d", 0, 0.5, 0.75], ["P", "4e", 0, 0, 0.3573]], "relaxed_in": "r²SCAN", "starting_structure": "a calculated one from the Open Quantum Materials Database"}, "values": {"filled_shells": {"Mn 3d": {"electrons_per_atom": 5.8, "centre_eV": -2.88, "lower_mark_eV": -5.2, "upper_mark_eV": -0.9}, "Ru 4d": {"electrons_per_atom": 7.5, "centre_eV": -3.12, "lower_mark_eV": -5.9, "upper_mark_eV": -0.9}, "P 3p": {"electrons_per_atom": 4.0, "centre_eV": -4.18, "lower_mark_eV": -5.8, "upper_mark_eV": -1.3}}, "states_at_the_fermi_level_per_eV_per_atom": 0.45, "mean_states_per_eV_per_atom_in_ranges_from_the_fermi_level": {"−1.5 to 0 eV": 0.52, "−0.3 to 0 eV": 0.47, "0 to 0.3 eV": 0.47, "0 to 1.5 eV": 0.6}, "shares_at_the_fermi_level_percent": {"Ru 4d": 33, "Mn 3d": 26, "P 3p": 23, "Sr 4d": 10, "the rest": 8}, "states_at_the_fermi_level_per_eV_per_atom_of_its_element": {"Sr 4d": 0.22, "Mn 3d": 0.59, "Ru 4d": 0.76, "P 3p": 0.26}}, "ground_state": {"method": "r²SCAN", "program": "our DFT code", "energy_above_hull_meV_per_atom": 100, "magnetic_order": "antiferromagnetic", "kind_of_order_is_decided_in_this_method": false}, "notes_on_the_results": {"notes": ["Within 1.5 eV of the Fermi level the density of states, per eV and atom and averaged over about 0.1 eV, is highest (0.94) at +1.10 eV. Within 1.5 eV of the Fermi level it is lowest (0.43) at −0.10 eV.", "The remaining notes are on the crystal's structure and ground state.", "The magnetic order is undecided, since the lowest states are too close to rank with confidence.", "In its magnetic order, a distortion strains the crystal by up to 0.5% and shifts atoms by up to 0.03 Å, which is averaged out in the structure that is given."]}, "run_times": {"this_property": ["Our DFT code, r²SCAN single point with density of states, 2 runs (10 atoms, 500 k-points, 2,916-point k-mesh for the density of states, spin-polarised): 2.4 to 2.7 min each on 16 vCPUs (AMD EPYC).", "Of these, the runs added for the analysis of the shells (methods run: r²SCAN) used 38 vCPU-minutes.", "Of these, the runs added for the analysis of the Fermi level (methods run: r²SCAN) used 44 vCPU-minutes.", "A calculation may also rest on runs that weren't added for it."]}}